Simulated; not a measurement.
{"formula": "Ba6SbB3S12", "space_group": "P2_1/c", "property": "the gap and the moments in a hybrid functional", "method": {"name": "a hybrid functional, starting from the crystal as relaxed in r²SCAN+rVV10", "program": "dft", "settings": {"hybrid": "PBE0"}, "run_in": "PBE0", "as_run": ["The DFT code calculated the crystal as relaxed in r²SCAN+rVV10, with no atom moved, in PBE0, which has 25% exact exchange at every range, with the rest of exchange and correlation from PBE."], "in_general": "Bands and any moments are made self-consistent in the hybrid from the ground state's magnetic order, with atoms held and without spin–orbit coupling. The less a crystal screens, the more exact exchange it needs. In our tests against 125 nonmagnetic solids' measured gaps, HSE06 was mostly nearer where PBE0 gave under 5 eV, which averaged 0.5 too wide. PBE0 was nearer above. Beyond 6.5 eV both fell short. The DFT code gives the levels and the moments, and our own scripts find the band edges among them."}, "notes": ["The DFT code calculated the crystal as relaxed in r²SCAN+rVV10, with no atom moved, in PBE0, which has 25% exact exchange at every range, with the rest of exchange and correlation from PBE."], "structure": {"cell": {"a": 12.895, "b": 21.103, "c": 8.396, "beta": 101.65}, "sites": [["Ba", "4e", 0.0121, 0.1588, 0.3728], ["Ba", "4e", 0.1091, 0.6316, 0.658], ["Ba", "4e", 0.2642, 0.0825, 0.0585], ["Ba", "4e", 0.2694, 0.0129, 0.5495], ["Ba", "4e", 0.3678, 0.6376, 0.4047], ["Ba", "4e", 0.485, 0.6669, 0.9702], ["Sb", "4e", 0.2607, 0.248, 0.2368], ["B", "4e", 0.0568, 0.0056, 0.7688], ["B", "4e", 0.2357, 0.7201, 0.0274], ["B", "4e", 0.471, 0.5315, 0.7335], ["S", "4e", 0.0784, 0.0194, 0.2382], ["S", "4e", 0.0922, 0.0849, 0.71], ["S", "4e", 0.1119, 0.2046, 0.0369], ["S", "4e", 0.1317, 0.7384, 0.3929], ["S", "4e", 0.1654, 0.5483, 0.3458], ["S", "4e", 0.2301, 0.6343, 0.0315], ["S", "4e", 0.2636, 0.1536, 0.4172], ["S", "4e", 0.3359, 0.5566, 0.7295], ["S", "4e", 0.3447, 0.7397, 0.6598], ["S", "4e", 0.4096, 0.2062, 0.1272], ["S", "4e", 0.4344, 0.4113, 0.315], ["S", "4e", 0.4939, 0.5493, 0.2042]], "relaxed_in": "r²SCAN+rVV10", "starting_structure": "a measured one from the Crystallography Open Database"}, "values": {"band_gap_by_PBE0_in_eV": 4.06}, "notes_on_the_results": {"notes": ["Band gap (PBE0): 4.06 eV, indirect, from a point near k = (0.23, 0, −0.39) to the zone-boundary point k = (0.5, 0, 0). The least direct gap is 4.09 eV, at a point near k = (0.15, 0, −0.16). r²SCAN+rVV10's own gap is 2.81 eV, and direct. Here k is in the reciprocal axes of the conventional cell."]}, "run_times": {"this_calculation": ["PBE0 single point with band energies (88 atoms, 3 k-points, bands at 3 k-points): 9.1 min on 32 vCPUs (Intel Xeon)."]}}